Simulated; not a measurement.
{"series": "Zn on Si's site in 4H-SiC, at each charge, as a scatterer of heat", "what_changes": "the charge", "about": "These values are gathered from the members' own records, and the series may have further members that aren't given here. A pair of members is compared in the methods that have both. The methods disagree on it if two put it in opposite orders, each by more than any stated margin, and it's otherwise too close to tell if one is within that margin. Signs are counted likewise. A percentage is null where the mean size is within the margin. Agreement between methods doesn't show that they're right.", "quantities": [{"quantity": "the thermal resistivity that 1e20 defects per cm³ add at 300 K, in m K/kW", "methods_and_checks": ["Each value is from VASP's force constants in that method, our T-matrix for one defect, and phono3py's Boltzmann equation, with our own sum over the three lowest branches. HSE06 and PBEsol take part of their force constants from r²SCAN, so the three aren't independent. Scattering by free carriers is left out, and for dopants that give them the measured added resistivity is typically four times r²SCAN's. For other impurities r²SCAN's is typically off by a factor of 1.6, either way. Both missed our pass mark of 1.5. Defects nearly always lower the conductivity, so the tally of signs says little here."], "members": [{"member": "a charge of 0", "note": "It's rough in every method, for a reason that its own record gives. It's at 2b (0.3333, 0.6667, 0.25).", "r²SCAN": 3.77, "HSE06": 4.12, "PBEsol": 3.93}, {"member": "a charge of −1", "note": "It's rough in every method, for a reason that its own record gives. It's at 2b (0.3333, 0.6667, 0.25).", "r²SCAN": 3.49, "HSE06": 3.5, "PBEsol": 3.84}, {"member": "a charge of −2", "note": "It's at 2b (0.3333, 0.6667, 0.25).", "r²SCAN": 2.79, "HSE06": 2.76, "PBEsol": 3.03}], "agreement": {"all methods": {"on_each_member's_sign": {"agree": 3, "disagree": 0}, "on_each_pair's_order": {"agree": 3, "disagree": 0}}, "HSE06 against r²SCAN": {"on_each_member's_sign": {"agree": 3, "disagree": 0}, "on_each_pair's_order": {"agree": 3, "disagree": 0}, "mean_difference": 0.11, "mean_absolute_difference_as_percent_of_the_mean_size": 3.9, "mean_absolute_difference_in_changes_between_members_as_percent_of_their_mean_size": 38.8}, "PBEsol against r²SCAN": {"on_each_member's_sign": {"agree": 3, "disagree": 0}, "on_each_pair's_order": {"agree": 3, "disagree": 0}, "mean_difference": 0.25, "mean_absolute_difference_as_percent_of_the_mean_size": 7.5, "mean_absolute_difference_in_changes_between_members_as_percent_of_their_mean_size": 19.4}}}, {"quantity": "the fall in the conductivity, as a mean over directions, at 300 K with 1e20 defects per cm³, in per cent", "methods_and_checks": ["Each value is from VASP's force constants in that method, our T-matrix for one defect, and phono3py's Boltzmann equation, with our own sum over the three lowest branches. HSE06 and PBEsol take part of their force constants from r²SCAN, so the three aren't independent. Scattering by free carriers is left out, and for dopants that give them the measured added resistivity is typically four times r²SCAN's. For other impurities r²SCAN's is typically off by a factor of 1.6, either way. Both missed our pass mark of 1.5. Defects nearly always lower the conductivity, so the tally of signs says little here."], "members": [{"member": "a charge of 0", "note": "It's rough in every method, for a reason that its own record gives. It's at 2b (0.3333, 0.6667, 0.25).", "r²SCAN": 60.8, "HSE06": 65.1, "PBEsol": 62.0}, {"member": "a charge of −1", "note": "It's rough in every method, for a reason that its own record gives. It's at 2b (0.3333, 0.6667, 0.25).", "r²SCAN": 59.0, "HSE06": 61.4, "PBEsol": 61.4}, {"member": "a charge of −2", "note": "It's at 2b (0.3333, 0.6667, 0.25).", "r²SCAN": 53.5, "HSE06": 55.6, "PBEsol": 55.7}], "agreement": {"margin": 1.0, "all methods": {"on_each_member's_sign": {"agree": 3, "disagree": 0}, "on_each_pair's_order": {"agree": 2, "disagree": 0, "too_close_to_tell": 1}}, "HSE06 against r²SCAN": {"on_each_member's_sign": {"agree": 3, "disagree": 0}, "on_each_pair's_order": {"agree": 3, "disagree": 0}, "mean_difference": 2.93, "mean_absolute_difference_as_percent_of_the_mean_size": 5.1, "mean_absolute_difference_in_changes_between_members_as_percent_of_their_mean_size": 30.1}, "PBEsol against r²SCAN": {"on_each_member's_sign": {"agree": 3, "disagree": 0}, "on_each_pair's_order": {"agree": 2, "disagree": 0, "too_close_to_tell": 1}, "mean_difference": 1.93, "mean_absolute_difference_as_percent_of_the_mean_size": 3.3, "mean_absolute_difference_in_changes_between_members_as_percent_of_their_mean_size": 16.4}}}, {"quantity": "the guest's mean stiffness against being moved alone, as a change in per cent from that of the atom that it replaces", "methods_and_checks": ["Each value is from VASP's force constants in that method, our T-matrix for one defect, and phono3py's Boltzmann equation, with our own sum over the three lowest branches. HSE06 and PBEsol take part of their force constants from r²SCAN, so the three aren't independent. Scattering by free carriers is left out, and for dopants that give them the measured added resistivity is typically four times r²SCAN's. For other impurities r²SCAN's is typically off by a factor of 1.6, either way. Both missed our pass mark of 1.5."], "members": [{"member": "a charge of 0", "note": "It's rough in every method, for a reason that its own record gives. It's at 2b (0.3333, 0.6667, 0.25).", "r²SCAN": -62.0, "HSE06": -59.0, "PBEsol": -56.0}, {"member": "a charge of −1", "note": "It's rough in every method, for a reason that its own record gives. It's at 2b (0.3333, 0.6667, 0.25).", "r²SCAN": -54.0, "HSE06": -55.0, "PBEsol": -54.0}, {"member": "a charge of −2", "note": "It's at 2b (0.3333, 0.6667, 0.25).", "r²SCAN": -49.0, "HSE06": -50.0, "PBEsol": -49.0}], "agreement": {"margin": 2.0, "all methods": {"on_each_member's_sign": {"agree": 3, "disagree": 0}, "on_each_pair's_order": {"agree": 2, "disagree": 0, "too_close_to_tell": 1}}, "HSE06 against r²SCAN": {"on_each_member's_sign": {"agree": 3, "disagree": 0}, "on_each_pair's_order": {"agree": 3, "disagree": 0}, "mean_difference": 0.333, "mean_absolute_difference_as_percent_of_the_mean_size": 3.0, "mean_absolute_difference_in_changes_between_members_as_percent_of_their_mean_size": 30.8}, "PBEsol against r²SCAN": {"on_each_member's_sign": {"agree": 3, "disagree": 0}, "on_each_pair's_order": {"agree": 2, "disagree": 0, "too_close_to_tell": 1}, "mean_difference": 2.0, "mean_absolute_difference_as_percent_of_the_mean_size": 3.6, "mean_absolute_difference_in_changes_between_members_as_percent_of_their_mean_size": 46.2}}}]}